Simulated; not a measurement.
{"formula": "Rb4Tl3AgCl8", "space_group": "R-3m", "property": "orbital make-up of the electronic states", "method": {"name": "r²SCAN+rVV10, with Löwdin's projections of the states", "program": "our DFT code", "known_error": "In our tests on 61 crystals, our DFT code and VASP agreed within 0.05 eV on a centre and 1 point on a share nine times in ten, but another choice of orbitals often changes a share by 10 to 60% of itself, and typically moves a centre by 0.1 eV, or by 0.3 for an early metal's d and 0.7 for a metal's p."}, "notes": ["Our DFT code projects the states on free atoms' orbitals, made orthogonal by Löwdin's method, and our own script averages over energy, so counts and shares are approximate.", "A shell's centre is the mean energy of the middle 80% of its filled states, over all its element's atoms, and its marks are the means around their 10% and 90% points. Its count includes its share of the bonds, so a formally empty shell has one too.", "Energies are from the valence-band top, and states are counted down to −12 eV, or −17 for Rb 4p, Tl 6s, Tl 6p and Cl 3p. A shell may have gaps between its marks, so its centre is a mean and needn't be a level. Weight in a distant band can pull a mark far out, and the centre too.", "The shares of the highest filled and the lowest empty state are means over any states that are degenerate with them. Those within 0.3 eV can differ, since a flatter band nearby can outweigh that state.", "The rest of the states lies in shells that aren't named, such as most elements' outer s, or in no orbital, as between the atoms. Most metals' empty p shells aren't projected on, so their neighbours' counts and shares take in part of that weight.", "These states are calculated without spin–orbit coupling, which would split Rb 4p and Tl 6p.", "The remaining notes are on the crystal's structure and ground state.", "r²SCAN+rVV10 puts Cu's and Ag's filled d levels too high, so such a compound's gap is typically 1 to 2 eV too narrow, and can close.", "With spin–orbit coupling a gap in r²SCAN+rVV10 is usually too narrow, so it needn't be nearer the real one than the gap without."], "structure": {"cell": {"a": 9.051, "c": 21.547}, "sites": [["Rb", "3a", 0, 0, 0], ["Rb", "9e", 0.5, 0, 0], ["Tl", "9d", 0.5, 0, 0.5], ["Ag", "3b", 0, 0, 0.5], ["Cl", "6c", 0, 0, 0.2486], ["Cl", "18h", 0.1547, 0.8453, 0.5757]], "relaxed_in": "r²SCAN+rVV10", "starting_structure": "a calculated one from the Alexandria database"}, "values": {"filled_shells": {"Rb 4p": {"electrons_per_atom": 6.0, "centre_eV": -9.32, "lower_mark_eV": -10.0, "upper_mark_eV": -9.1}, "Tl 6s": {"electrons_per_atom": 1.9, "centre_eV": -2.98, "lower_mark_eV": -4.2, "upper_mark_eV": -0.1}, "Tl 6p": {"electrons_per_atom": 0.8, "centre_eV": null, "lower_mark_eV": null, "upper_mark_eV": -1.5}, "Ag 4d": {"electrons_per_atom": 10.0, "centre_eV": -1.21, "lower_mark_eV": -2.4, "upper_mark_eV": -0.2}, "Cl 3p": {"electrons_per_atom": 5.6, "centre_eV": -1.66, "lower_mark_eV": -2.7, "upper_mark_eV": -0.5}}, "shares_within_0.3_eV_of_the_valence_band_top_percent": {"Cl 3p": 55, "Ag 4d": 24, "Tl 6s": 18, "the rest": 2}, "shares_within_0.3_eV_of_the_conduction_band_bottom_percent": {"Tl 6p": 54, "Cl 3p": 7, "Tl 6s": 1, "the rest": 38}, "shares_of_the_highest_filled_state_percent": {"Cl 3p": 60, "Tl 6s": 26, "Ag 4d": 13, "the rest": 2}, "shares_of_the_lowest_empty_state_percent": {"Tl 6p": 57, "Cl 3p": 5, "the rest": 38}}, "ground_state": {"method": "r²SCAN+rVV10", "program": "our DFT code", "energy_above_hull_meV_per_atom": 54, "magnetic_order": "none"}, "notes_on_the_results": {"notes": ["Part of Tl 6p lies far down, among the s bands, which pull its lower mark down to −13.9 eV, and can pull its centre too, which comes out at −4.32 eV, so neither is given as a value.", "The highest energy at which Rb 4p holds most of the states is −9.02 eV, and the next band begins 4.80 eV above that.", "The remaining notes are on the crystal's structure and ground state.", "The crystal's relaxation began in space group C2/m with 16 atoms in the primitive cell, and ended within 0.03 Å of the higher symmetry of space group R-3m."]}, "run_times": {"this_property": ["Our DFT code, r²SCAN+rVV10 single point with density of states (16 atoms, 4×4×4 k-mesh, 8×8×8 k-mesh for the density of states): 31 s on 16 vCPUs (AMD EPYC)."]}}